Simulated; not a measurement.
{"formula": "Ba2InSn7", "space_group": "P-4m2", "property": "electric field gradients and quadrupole couplings", "method": {"name": "r²SCAN", "program": "dft", "known_error": "In our tests on 74 crystals, 83 quadrupole couplings of various elements lay typically 10% from the measured ones, and within 25% four times in five, though small ones can be far off."}, "notes": ["The gradients are for atoms at rest. Vzz is the tensor's principal value of largest size. A coupling is the size of eQVzz/h, for the isotope's tabulated quadrupole moment Q (Stone, IAEA, INDC(NDS)-0833, 2021). A site's number counts its element's sites in the structure's order.", "Spin–orbit coupling is left out, which can move the gradients at and beside In and Sn. In our tests it moved some heavy elements' by next to nothing, and Bi's in Bi₂Se₃ by over half.", "The remaining notes are on the crystal's structure and ground state.", "r²SCAN puts grey tin, the reference for Sn, about 0.1 eV per atom too far below white tin, the metal (against the real difference in Mehl et al., arXiv:2010.07168). So a metal's formation energy can be about 0.1 eV too high for each Sn atom, as our fit to measured intermetallics also finds, with a wide scatter. That changes its energy above the hull only where elemental Sn is a competing phase."], "structure": {"cell": {"a": 5.568, "c": 10.468}, "sites": [["Ba", "2g", 0, 0.5, 0.2494], ["In", "1a", 0, 0, 0], ["Sn", "1b", 0.5, 0.5, 0], ["Sn", "1c", 0.5, 0.5, 0.5], ["Sn", "1d", 0, 0, 0.5], ["Sn", "2g", 0, 0.5, 0.609], ["Sn", "2g", 0, 0.5, 0.8877]], "relaxed_in": "r²SCAN", "starting_structure": "a calculated one from the Alexandria database"}, "values": {"sites": {"Ba": {"Vzz_1e21_V_per_m2": -4.82, "asymmetry": 0.24, "isotope": "137Ba", "quadrupole_coupling_size_MHz": 27.5, "highest_NQR_line_MHz": 13.9}, "In": {"Vzz_1e21_V_per_m2": -5.25, "asymmetry": 0.0, "Vzz_axis": "along c", "isotope": "115In", "quadrupole_coupling_size_MHz": 98.0, "highest_NQR_line_MHz": 16.3}, "Sn1": {"Vzz_1e21_V_per_m2": -16.9, "asymmetry": 0.0}, "Sn2": {"Vzz_1e21_V_per_m2": -16.7, "asymmetry": 0.0}, "Sn3": {"Vzz_1e21_V_per_m2": -16.2, "asymmetry": 0.0}, "Sn4": {"Vzz_1e21_V_per_m2": -3.98, "asymmetry": 0.06}, "Sn5": {"Vzz_1e21_V_per_m2": 4.97, "asymmetry": 0.35}}}, "ground_state": {"method": "r²SCAN", "program": "dft", "energy_above_hull_meV_per_atom": 83, "magnetic_order": "none"}, "notes_on_the_results": {"notes": ["By Löwdin's projections, In's p orbital along the axis of Vzz holds 0.75 electrons, and the two across it 0.60 each on average. These counts move charge from anions to cations, so they compare only between sites with like neighbours, and to about 0.03 electron. In our tests an imbalance of under 0.2 electron followed the gradient poorly.", "At Ba, Sn1, Sn2, Sn3, Sn4 and Sn5, a coarser mesh of k-points may change the gradient by up to a quarter, or by 0.04 × 10²¹ V/m² where it is small."]}, "run_times": {"this_property": ["r²SCAN single point with electric field gradients, 2 runs (10 atoms): 19 s (576 k-points) and 32 s (1,210 k-points) on 16 vCPUs (AMD EPYC).", "r²SCAN single point (10 atoms, 294 k-points): 47 s on 4 vCPUs (AMD EPYC).", "Together these used 17 vCPU-minutes."]}}